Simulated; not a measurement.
{"formula": "Nb3Al", "space_group": "Pm-3n", "property": "a calculation that gave no result", "of": {"calculation": "a core-hole calculation", "settings": {"element": "Al", "functional": "hse06"}}, "method": {"name": "a core-hole calculation in HSE06, for the crystal as relaxed in r²SCAN", "program": "dft"}, "structure": {"cell": {"a": 5.184}, "sites": [["Nb", "6c", 0.25, 0, 0.5], ["Al", "2a", 0, 0, 0]], "relaxed_in": "r²SCAN", "starting_structure": "a calculated one from the Materials Project"}, "ground_state": {"method": "r²SCAN", "program": "dft", "energy_above_hull_meV_per_atom": 37, "magnetic_order": "none"}, "notes_on_the_results": {"notes": ["The DFT code gave no binding energy, since with the hole the supercell's moments or occupations changed by more than it allows for a hole."]}, "run_times": {"this_calculation": ["HSE06 single point (8 atoms, 256 k-points): 26 s on 16 vCPUs (AMD EPYC).", "HSE06 ΔSCF core-level binding energy from a ground state and a spin-polarised core-hole run, with its final state rejected (32 atoms, 4×4×4 k-mesh): 20 min on 16 vCPUs (AMD EPYC).", "Together these used 5.4 vCPU-hours."]}}